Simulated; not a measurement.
{"formula": "Mg2Ni3P", "space_group": "R-3m", "property": "electron–phonon coupling and superconductivity", "method": {"name": "Harmonic phonons and their coupling to the electrons by linear response in r²SCAN, without spin–orbit coupling, and then the isotropic Eliashberg equations, with an assumed μ* of 0.13, the conventional value (arXiv:cond-mat/9604124), which we take at the phonons' root mean square energy", "program": "dft", "known_error": "In our tests on 39 superconductors it gave 0.3 to 5.5 times the measured transition temperature, and typically 1.3 times, on 20 its λ was typically 1.5 times the value inferred from experiment, and a few metals that hardly superconduct, or don't, got transitions of up to 12 K."}, "notes": ["The mesh of phonons stands for a supercell 14 Å wide. The electrons' smearing of 0.4 eV, with which the phonons were calculated, can hide a weak charge-density wave. For the sums over the Fermi surface, the phonons and their coupling were interpolated onto a much denser mesh.", "The anisotropic transition temperature is from equations that let the gap vary over the Fermi surface, and follow the density of states away from the Fermi level.", "A transition temperature of zero means that none was found down to 0.1 K."], "caution": "Some of these results are doubtful; see the notes after them.", "structure": {"cell": {"a": 4.93, "c": 10.776}, "sites": [["Mg", "6c", 0, 0, 0.3742], ["Ni", "9d", 0.5, 0, 0.5], ["P", "3a", 0, 0, 0]], "relaxed_in": "r²SCAN", "starting_structure": "a calculated one from the Materials Project"}, "values": {"electron_phonon_coupling_lambda": 0.34, "lambda_by_the_element_that_moves": {"Mg": 0.09, "Ni": 0.19, "P": 0.06}, "three_lowest_branches_share_of_lambda_percent": 22, "most_strongly_coupled_share_of_the_zone_that_gives_half_of_lambda_percent": 44, "superconducting_temperature_K": 0.0, "superconducting_temperature_at_other_mu_star_K": {"0.10": 0.34, "0.16": 0}, "superconducting_temperature_anisotropic_K": 0.34, "sommerfeld_coefficient_with_phonon_enhancement_mJ_per_K2_per_mol_of_formula_units": 9.8, "states_of_both_spins_at_fermi_level_per_eV_per_atom": 0.52, "plasma_energy_eV": 5.0, "root_mean_square_fermi_speed_1e6_m_per_s": 0.49, "coupling_weighted_logarithmic_mean_phonon_energy_meV": 23, "coupling_weighted_root_mean_square_phonon_energy_meV": 26, "lambda_times_mean_square_phonon_energy_meV2": 230, "phonon_energy_below_which_half_of_lambda_lies_meV": 23, "highest_phonon_energy_meV": 49}, "ground_state": {"method": "r²SCAN", "program": "dft", "energy_above_hull_meV_per_atom": 0, "magnetic_order": "none"}, "notes_on_the_results": {"notes": ["With an eighth of the points on the mesh for the Fermi surface, λ comes out 2% lower. The full mesh's density of states is within 3% of the converged one. The phonons' own mesh wasn't refined. The phonons were calculated directly at none of the wavevectors that would double the primitive cell, so an instability there could be missed.", "A run warned that the anisotropic equations gave gaps of both signs. An assumed μ* can then stand for too little repulsion, so their transition temperature may be too high."]}, "run_times": {"this_property": ["r²SCAN single point, 2 runs (6 atoms): 3 s (5×5×5 k-mesh) and 7 s (11×11×11 k-mesh) on 4 vCPUs (Intel Xeon).", "r²SCAN relaxation (6 atoms, 8×8×8 k-mesh, 4 steps): 6 s on 4 vCPUs (Intel Xeon).", "r²SCAN DFPT electron–phonon coupling with its ground state, Boltzmann resistivity and Eliashberg equations (6 atoms, 6×6×6 k-mesh, 3×3×3 q-mesh, 18×18×18 fine k- and q-mesh): 4.5 min on 60 vCPUs (AMD EPYC).", "Together these used 4.5 vCPU-hours."]}}